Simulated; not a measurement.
{"formula": "RhBi3Te", "space_group": "P2_1/m", "property": "plasma frequency and Fermi velocity", "method": {"name": "r²SCAN+rVV10", "program": "The DFT code and BoltzTraP2 26.3.1", "known_error": "In our tests on 28 metals, its plasma frequencies missed the measured ones by 13% in the median and were mostly too high, most of all in the magnets Fe and FeSn, at 1.7 and 2.6 times the measured."}, "notes": ["BoltzTraP2 interpolated the bands from 546 irreducible k-points. The sums over the Fermi surface are at 300 K, without spin–orbit coupling. The plasma frequency is Drude's, unscreened. All electrons are taken to have one mean free path λ, which isn't calculated. Correlations that make electrons heavier are left out."], "structure": {"cell": {"a": 8.153, "b": 4.321, "c": 8.916, "beta": 112.52}, "sites": [["Rh", "2e", 0.0328, 0.25, 0.4083], ["Bi", "2e", 0.1395, 0.25, 0.1516], ["Bi", "2e", 0.1665, 0.25, 0.761], ["Bi", "2e", 0.7321, 0.25, 0.4947], ["Te", "2e", 0.5861, 0.25, 0.824]], "relaxed_in": "r²SCAN+rVV10", "starting_structure": "a calculated one from the Alexandria database"}, "values": {"plasma_frequency_eV": 2.89, "rms_fermi_velocity_1e5_m_per_s": 4.26, "resistivity_times_mean_free_path_1e-16_ohm_m2": 27.2, "lowest_plasma_frequency_eV": 2.07, "highest_plasma_frequency_eV": 3.55, "resistivity_times_mean_free_path_along_best_axis_1e-16_ohm_m2": 18.8, "resistivity_times_mean_free_path_along_worst_axis_1e-16_ohm_m2": 46.6}, "ground_state": {"method": "r²SCAN+rVV10", "program": "dft", "energy_above_hull_meV_per_atom": 105, "magnetic_order": "none"}, "notes_on_the_results": {"notes": ["The plasma frequency is 3.55 eV along b, 2.86 at 8° from the normal to the bc plane and 2.07 at 8° from c, with a root mean square of 2.89. On their own k-mesh, these sums have 0.51 states per eV and atom at the Fermi level.", "The resistivity times λ is 18.8 × 10⁻¹⁶ Ω m² along b, 28.2 at 7° from the normal to the bc plane and 46.6 at 7° from c, with a harmonic mean of 27.2."]}, "run_times": {"this_property": ["r²SCAN+rVV10 single point with band energies, 5 runs (10 atoms, 144 k-points): from 16 s (bands at 80 k-points) to 61 s (bands at 320 k-points) on 16 vCPUs (Intel Xeon), summing to 2.7 min.", "BoltzTraP2, band interpolation and Boltzmann transport, 3 runs (10 atoms, 5 bands): from 2 s (203 irreducible k-points) to 5 s (546 irreducible k-points) on 4 vCPUs (AMD EPYC), summing to 10 s.", "Together these used 44 vCPU-minutes."]}}